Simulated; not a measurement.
{"formula": "Sr8Mn2FeN8", "space_group": "C2/m", "property": "phonon-limited electrical resistivity", "method": {"name": "An attempt at harmonic phonons and their coupling to each spin's electrons by linear response in PBEsol, without spin–orbit coupling, and then at the Boltzmann equation with the spins held as they came out, whose result our own script scales to the converged plasma energies", "program": "dft"}, "notes": ["Magnons and disorder of the spins are left out. They add to the resistivity and mix the two spins' currents, the more so the nearer the ordering temperature is, which isn't calculated here.", "These numbers are for spins that are held in order, which can itself make directions differ. If the real crystal orders only below 300 K, or not at all, then at 300 K its current isn't polarised, and any disordered moments may scatter more than the phonons do.", "It's in PBEsol since we don't run r²SCAN's linear response on magnets.", "The remaining notes are on the crystal's structure and ground state.", "r²SCAN can give a metal moments that are too large, or that the real one lacks, and can choose the wrong order."], "caution": "Some of these results are doubtful; see the notes after them.", "values": {"resistivity_300K_microohm_cm": null}, "structure": {"cell": {"a": 18.745, "b": 5.308, "c": 7.527, "beta": 106.21}, "sites": [["Sr", "4i", 0.0964, 0, 0.4667], ["Sr", "4i", 0.1667, 0, 0.9667], ["Sr", "4i", 0.3008, 0, 0.6929], ["Sr", "4i", 0.472, 0, 0.2446], ["Mn", "4i", 0.3122, 0, 0.2929], ["Fe", "2a", 0, 0, 0], ["N", "4i", 0.0251, 0, 0.7825], ["N", "4i", 0.2247, 0, 0.3289], ["N", "4i", 0.3225, 0, 0.075], ["N", "4i", 0.3923, 0, 0.4864]], "relaxed_in": "r²SCAN", "starting_structure": "a calculated one from the Materials Project"}, "ground_state": {"method": "r²SCAN", "program": "dft", "energy_above_hull_meV_per_atom": 0, "magnetic_order": "ferrimagnetic", "kind_of_order_is_decided_in_this_method": false}, "notes_on_the_results": {"notes": ["No value is given. It is a semimetal or a poor metal, with a plasma energy of 1.02 eV and 0.56 states per eV per atom in PBEsol for both spins together, whose few or slow carriers depend too much on the functional and the mesh.", "The run's numbers follow all the same. They may be far off.", "The DFT code relaxed the crystal again in PBEsol, starting from the ground state's magnetic order, where its volume is 3.4% smaller. The moments within its atoms' spheres are 19% below the ground state's. Linear response gave its harmonic phonons and their coupling to each spin's electrons, on a mesh that stands for a supercell 12 Å wide.", "With the spins held as they came out, the Boltzmann equation gives a perfect crystal 602 μΩ cm from phonons at 300 K, as the inverse of its mean conductivity. Its principal values are 239, 1966 and 3450. The mean free path, weighted by the current, is 1.36 nm. That is so short that a real crystal's resistivity would begin to saturate.", "Carriers, in PBEsol: those of one spin have a plasma energy of 1.02 eV and 0.55 states per eV per atom, with λ = 0.76 and λ_tr = 0.85. Those of the other have a plasma energy of 0.06 eV and 0.006 states per eV per atom, in pockets too small for the mesh. λ_tr counts each collision by how much it turns the current.", "The current's spin polarisation isn't settled on the Fermi surface's mesh, and is left out.", "By Drude's formula, the resistivity is scaled from the plasma energies on the Fermi surface's mesh to the converged ones. On half as many points along each axis of that mesh, it differs by up to 9%. For a spin that carries much of the current, the density of states on the mesh for the Fermi surface is 3% above the converged one, so λ is probably about as much too high. The phonons' own mesh wasn't refined. At q = (0.5, 0.5, 0), q = (0.5, 0.5, −0.5), q = (1, 0, 0) and q = (1, 0, −0.5) in the reciprocal axes of the cell that is given, where a distortion would double the primitive cell, the phonons are merely interpolated, so an instability there could be missed.", "The remaining notes are on the crystal's structure and ground state.", "The magnetic order is undecided, since the lowest states are too close to rank with confidence.", "Without a U, r²SCAN may turn an insulating nitride with moments into a metal: in our tests HSE06 opened a gap of over 0.3 eV in 12 of 40 such metals."], "on_the_method": {"known_error": "It leaves out magnons and disorder of the spins, and in our tests it gave 0.24 to 0.79 times the measured resistivities of seven magnets that are ordered at 300 K, and Fe's current a polarisation of 21%, against 77% measured in a film (arXiv:2412.20531). Those runs had passed the checks that this one failed."}}, "run_times": {"this_property": ["PBEsol single point (19 atoms, 36 k-points, spin-polarised): 17 s on 4 vCPUs (AMD EPYC).", "PBEsol single point (19 atoms, 280 k-points, spin-polarised): 39 s on 16 vCPUs (Intel Xeon).", "PBEsol relaxation (19 atoms, 135 k-points, spin-polarised, 6 steps): 31 s on 16 vCPUs (Intel Xeon).", "PBEsol DFPT electron–phonon coupling with its ground state and Boltzmann resistivity (19 atoms, 162 k-points, 6-point q-mesh, 3,072-point fine k- and q-mesh, spin-polarised): 1.7 h on 60 vCPUs (AMD EPYC).", "Together these used 102 vCPU-hours."]}}